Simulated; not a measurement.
{"formula": "KBaYSi2O7", "space_group": "P2_1/c", "property": "point defect", "of": {"defect": "Mg on Y's site"}, "method": {"name": "HSE06 supercell at one k-point, with the atoms held where r²SCAN left them after a search in PBEsol, and corrected for its size", "program": "VASP 6.6.1, with our DFT code for the band gap and the permittivities, and pydefect 0.10.1 for the correction", "known_error": "Only two deep acceptors' levels were checked, which were 0.06 and 0.13 eV deeper than measured; it binds localised holes less deeply than our study in r²SCAN, by up to 2 eV in the widest gaps."}, "notes": ["Charges from +3 to −1 were calculated, in a supercell of 96 atoms whose images lie 11.3 Å apart. There, at one mean-value k-point, away from Γ, VASP relaxed 17 defect structures with PBEsol, and then, with r²SCAN, the best at each charge that the defect held. A relaxation stops, often at its first step in the second functional, once it is predicted to gain under 4 meV more in the first or 8 meV in the second, and that gain is counted. One that runs out of steps may have up to 50 meV left. The size correction (after Kumagai and Oba) uses a static permittivity of 9.0 to 11.9 by axis.", "Only the nearest neighbours are listed, so longer bonds may be left out.", "The remaining notes are on the crystal's structure and ground state.", "The gap in r²SCAN is typically 20 to 30% too narrow, by our tests."], "caution": "Some of these results are doubtful; see the notes after them.", "structure": {"cell": {"a": 9.78, "b": 5.729, "c": 14.237, "beta": 117.01}, "sites": [["K", "4e", 0.0041, 0.2347, 0.1351], ["Ba", "4e", 0.4648, 0.2309, 0.328], ["Y", "4e", 0.2612, 0.2406, 0.5218], ["Si", "4e", 0.171, 0.7447, 0.1464], ["Si", "4e", 0.3265, 0.7287, 0.3786], ["O", "4e", 0.0088, 0.2404, 0.4361], ["O", "4e", 0.1777, 0.7029, 0.7638], ["O", "4e", 0.2577, 0.0013, 0.6513], ["O", "4e", 0.2639, 0.5395, 0.6271], ["O", "4e", 0.2998, 0.0347, 0.9083], ["O", "4e", 0.3239, 0.5807, 0.9612], ["O", "4e", 0.4798, 0.7431, 0.3613]], "relaxed_in": "r²SCAN", "starting_structure": "a measured one from the Crystallography Open Database"}, "values": {"host_band_gap_eV": 6.49, "stable_charges": [0, -1], "further_charges_may_be_stable": true, "transition_levels": [{"charges": "0/-1", "above_valence_band_eV": 0.86, "below_conduction_band_eV": 5.63}]}, "ground_state": {"method": "r²SCAN", "program": "our DFT code", "energy_above_hull_meV_per_atom": 0, "magnetic_order": "none"}, "notes_on_the_results": {"notes": ["VASP then ran HSE06 on two of the defect's structures and on the perfect cell, with the atoms held. Those are the states that were stable in r²SCAN or might become so, and the hybrid hasn't tested any other charge. The valence-band top is the perfect cell's highest level, moved by r²SCAN's step from its k-point to the true top, and the gap of 6.5 eV is HSE06's by our DFT code.", "As the Fermi level rises through the gap, the defect's charge goes from 0 to −1. (0/−1) lies 0.86 eV above the valence-band top and 5.63 eV below the conduction-band bottom. No positive state was found to be stable in the gap (but no starting structure put a second hole into the first one's distortion).", "Counting from the valence-band top, the study from r²SCAN's energies, in the same gap, has (0/−1) at 1.80 eV. That study's energy at a charge of 0 isn't plain r²SCAN's, whose self-interaction tends to spread a carrier. The trapped hole's energy is taken from its orbital, as calculated in the same structure without that carrier.", "At a charge of −1, it has 6 O at 2.11 to 2.26 Å, where Y had 6 O at 2.20 to 2.32 Å. At a charge of 0, with one unpaired electron and 83% of the atoms' spin on one O, it has 6 O at 2.07 to 2.46 Å, where Y had 6 O at 2.20 to 2.32 Å, and lies 0.3 Å off the site.", "With self-interaction taken out, the study in r²SCAN traps a hole 1.80 eV from the valence-band top, at a charge of 0. Methods can differ by half an eV or more on such a carrier, even on one structure.", "At a charge of −1 at least one starting structure didn't settle, or rearranged the whole cell, and is left out.", "HSE06 often makes so wide a gap too narrow, by a few tenths of an eV or, in the widest, by over 2 eV, so levels may lie further from one edge or both than is given, and one just inside the true gap may be missed."]}, "run_times": {"this_property": ["Our DFT code, r²SCAN single point (48 atoms, 18 k-points): 10 s on 16 vCPUs (AMD EPYC).", "Our DFT code, HSE06 single point (48 atoms, 8 k-points): 2.5 min on 32 vCPUs (AMD EPYC).", "Our DFT code, r²SCAN single point with band energies (48 atoms, 30 k-points, bands at 4 k-points): 16 s on 16 vCPUs (AMD EPYC).", "Our DFT code, r²SCAN DFPT Γ-point phonons, permittivity and Born charges with their ground state (48 atoms, 18 k-points, further k-points of its own for the field's response): 2.6 min on 16 vCPUs (AMD EPYC).", "pydefect, finite-size charge corrections, 26 runs: 2 to 4 s each on 4 vCPUs, summing to 68 s.", "Its runs, timed or not, include those on the perfect crystal, and the semilocal search for the defect's structures."]}}